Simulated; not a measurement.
{"formula": "Cs2PtC2", "space_group": "P-3m1", "property": "electronic permittivity and Born charges", "method": {"name": "HSE06 perturbation theory, with the ions held, on the structure from r²SCAN", "program": "dft", "known_error": "In our tests of HSE06 on 19 crystals without moments, the electronic permittivity was typically 2% from the measured one, and at worst 35% too low."}, "notes": ["The indices and the reflectance, at normal incidence, hold well below the gap and above the vibrations, and the polarisability is by Clausius and Mossotti's relation. A single permittivity is a mean over directions, and the single index and the reflectance follow from the mean electronic permittivity. The principal indices are listed lowest first, and the birefringence is their spread.", "Tensors have x along a and y in the plane of a and b, and a Born tensor is that of the atom at its site's listed position, with a row for each direction of the field.", "The structure's stability wasn't tested in HSE06.", "The values leave out spin–orbit coupling.", "The remaining notes are on the crystal's structure and ground state.", "In an intermetallic compound, boride, carbide or silicide of a transition metal, the gap in r²SCAN can be too wide as well as too narrow.", "With spin–orbit coupling a gap in r²SCAN is usually too narrow, so it needn't be nearer the real one than the gap without."], "caution": "Some of these results are doubtful; see the notes after them.", "structure": {"cell": {"a": 5.69, "c": 5.216}, "sites": [["Cs", "2d", "1/3", "2/3", 0.2757], ["Pt", "1a", 0, 0, 0], ["C", "2c", 0, 0, 0.3786]], "relaxed_in": "r²SCAN", "starting_structure": "a measured one from the Crystallography Open Database"}, "values": {"electronic_permittivity": 5.26, "refractive_index": 2.29, "principal_refractive_indices": [1.877, 1.877, 2.957], "birefringence": 1.08, "reflectance_below_the_gap": 0.154, "electronic_polarisability_Å3_per_formula_unit": 20.5, "electronic_permittivity_tensor": [[3.52, 0, 0], [0, 3.52, 0], [0, 0, 8.74]], "born_charges_e": [{"site": "Cs", "mean": 1.26, "tensor": [[1.39, 0, 0], [0, 1.39, 0], [0, 0, 0.99]]}, {"site": "Pt", "mean": -2.0, "tensor": [[-1.41, 0, 0], [0, -1.41, 0], [0, 0, -3.16]]}, {"site": "C", "mean": -0.26, "tensor": [[-0.69, 0, 0], [0, -0.69, 0], [0, 0, 0.59]]}]}, "ground_state": {"method": "r²SCAN", "program": "dft", "energy_above_hull_meV_per_atom": 0, "magnetic_order": "none"}, "notes_on_the_results": {"notes": ["Where the gap without exact exchange is narrow or closed, as it is here, HSE06's electronic permittivity can be far off."]}, "run_times": {"this_property": ["HSE06 single point (5 atoms, 80 k-points): 9 s on 16 vCPUs (AMD EPYC).", "HSE06 DFPT permittivity and Born charges with their ground state (5 atoms, 80 k-points, 768-point k-mesh for the field's response in a reduced basis, 1,200-point k-mesh for the sum of the electric susceptibility, 3×3×3 k-mesh for the exact exchange in that response): 8.5 min on 16 vCPUs (AMD EPYC).", "Together these used 2.3 vCPU-hours."]}}